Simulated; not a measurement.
{"title": "Selective deposition: a molecule's loss from a full layer of OctSH [1-octanethiol] on bare Ru(0001), by H₂O [water]", "notation": "A star marks what is bound to the surface. Where an atom or a bond is called the face's, it may be the layer's.", "scope": "Only a few sorts of loss were searched, and “the by-product” is whatever leaves the layer. The co-reactant has to react within the layer. Any that splits elsewhere on the metal and diffuses in is left out. No other isomer of what leaves was searched.", "series": [{"series": "Selective deposition: a molecule's loss from a layer of OctSH [1-octanethiol] on each surface, by H₂O [water]", "what_changes": "the surface"}, {"series": "Selective deposition: a molecule's loss from a layer of each inhibitor on bare Ru(0001), by H₂O [water]", "what_changes": "the inhibitor"}, {"series": "Selective deposition: a molecule's loss from a layer of OctSH [1-octanethiol] on bare Ru(0001), by each co-reactant", "what_changes": "the co-reactant"}], "method": {"slab": "The slab was cut from the bulk crystal, with 4 atomic layers. The lowest 2 are held at the bulk's places. Its pattern was then repeated in a wider cell. It carries a layer of C₈H₁₇S from OctSH, held by S–Ru bonds (OctSH → C₈H₁₇S* + ½ H₂), with 9 in the cell, or 5.7 per nm². Learned potentials proposed that packing, and it's full by our own criterion. For each sort of loss up to three molecules were tried, from the half that the potential finds better held (or the nearest pairs, for a disulfide), and the easiest is given. A weaker one may go sooner, and the last ones later. For this record DFT relaxed all but the 50 held atoms of the slab's 334 (Ru₁₀₀C₇₂H₁₅₃S₉), in a periodic cell of 13.49 by 13.49 Å at 120° (1.57 nm²) that is 35 Å high.", "dft": "Plane-wave PAW DFT, with a cutoff of 540 eV (around which the plane waves fade out), a 2×2 mesh of k-points shifted from Γ by 0.5 and 0.5 of a step, Gaussian smearing of 0.2 eV and a dipole correction. Each gas is one molecule in a box, at the same cutoff. Structures were converged on r²SCAN+rVV10's own forces, to 0.03 eV/Å unless a doubt says otherwise, by our optimiser, in which a learned potential only chooses the next point. Each energy is then a single point with a search for lower electronic states, magnetic ones included. The values in optB88-vdW, rev-vdW-DF2 and RPBE are such single points on r²SCAN+rVV10's structures, and not those methods' own minima or saddles. RPBE has no dispersion term, so can put a state that dispersion binds, as it does a large adsorbed molecule, far too high.", "search_for_poses": "The bound state is the lowest unreacted one that the searches for reactions met, so only places near the reacting sites were tried.", "search_for_reactions": "The sorts of reaction were chosen by rule, from the molecule's groups and the face's sites. Each was searched with the potential PET-MAD (PET-MAD-S 1.6, learned from r²SCAN without spin), with D3(BJ) added, from many docked starts at a few sites of each kind, by climbing from half-made bonds and by driving them. DFT followed the likeliest paths of the likeliest sorts, going by their tops and by how firmly their products are held. A product is its own path's, and a lower one may lie at another site. A saddle has a negative curvature in DFT, and was followed down on both sides. No barrier was searched for between the gas, the bound state and a path's own start. A lower path, or another reaction altogether, may exist.", "warnings": "The optimiser's points go through the program's interface for dynamics, which can warn of a trajectory's energy whenever the search jumps to an unrelated structure. A real change of electronic state at a given structure shows against its single point, and is then listed as a doubt.", "states": "All of these are r²SCAN+rVV10's, unless a key names another method. An atom's number is its place in the cell, and a bonded neighbour is any atom within about 1.3 times the sum of the covalent radii, which at a saddle can be a mere contact. Energies count from the surface before the step, with any arriving gas far away. An imaginary wavenumber is from DFT's curvature along a direction that the optimiser's model gave, so its size is a lower limit. Where a molecule has no bound empty level, its LUMO is a state of its box. The dipole is the whole cell's, and is positive where its positive end is on top. Lists of vibrations hold the other atoms still, and so can give a smaller imaginary one. Positions are those of the molecule and the atoms that hold it, with the vacuum along +z."}, "known_errors": ["This method's transition states missed our check against measurements: r²SCAN+rVV10 put 18 of 19, mostly of small molecules on silicon and metals, lower against the gas than experiments do, and was off by 0.38 eV on average (76% of their mean size, or 3.7 decades in a rate at 250 °C), and rev-vdW-DF2 by 0.30 eV (59%). A second check judged r²SCAN+rVV10's mean errors by pass marks that we fixed beforehand. Its measurements are mostly of small molecules, and its desorptions mostly of weakly bound ones, near 200 K. The 55 free-energy barriers to desorption from metals were 22% off, mostly too high, which passes, but is no better than guessing one value for all (rev-vdW-DF2 was 30% off, mostly too low, and misses). Without Au and Ag r²SCAN+rVV10's error is 32%, which would miss. The 31 on bare oxides and graphite were 18% off, which passes (rev-vdW-DF2 was 29% off, and misses). The 20 prefactors of desorption were 1.5 decades off, mostly too high, which only just passes, but is no better than guessing one value for all. The 16 free-energy barriers to a first reaction on metals were 26% off, mostly too low, which misses (rev-vdW-DF2 was 26% off, mostly too low, and misses). The 14 free-energy barriers to a layer's decomposition on metals were 51% off, mostly too high, which misses, and is no better than guessing one value for all (rev-vdW-DF2 was 50% off, and misses). The worst was four times too high, in a perfect layer that left its fragments no free site, and 3 more layers gave no value. The 10 chances that a precursor reacts at a collision were 4.2 decades off, too high in 8, which misses, and is no better than guessing one value for all (rev-vdW-DF2 was 4.0 decades off, too high in 8, and misses). About half of those references are our estimates from the dose that saturates a face, whereas the calculation is for its best site. The 12 chances that H₂ or CH₄ reacts at a collision with a metal were 1.6 decades off, too high in 12, which passes (rev-vdW-DF2 was 1.0 decades off, too high in 10, and passes). The 43 full layers' densities were 27% off, which misses. On metals the outcome was right for 42 of 43 molecules that react on heating, and 18 of 27 that leave whole, which misses. Another 5 of its slowest cases hadn't ended. No rate was checked for a precursor of Mo, Ru or Hf, on a native oxide, or for any precursor on a layer.", "Outside the rates, energies are electronic ones, extrapolated to no smearing, with no zero-point, thermal or entropy terms and no spin–orbit coupling. They hold for this slab and coverage, and the slab's size wasn't varied for this case.", "The layer is one small, perfect patch, and its neighbours' rearranging adds noise to every energy. A molecule beside a gap, a step or an earlier loss may go much sooner. One that has made further bonds to the face or to its neighbours, which this layer leaves out, may go much later.", "These are calculated steps on ideal slabs, and no forecast of whether or where a film grows, even where the methods agree. A rule that we built on such steps called 22 of 50 published cases of selective deposition rightly (44%), where always saying “no selectivity” gets 25."], "doubts": ["Some of these results are doubtful; see the notes after them."], "binding": {"value": {"quantity": "adsorption energy, which is negative where it binds. With its sign turned it's the barrier to desorption, if none lies in the way of adsorption", "eV": {"r²SCAN+rVV10": -0.32, "optB88-vdW": -0.25, "rev-vdW-DF2": -0.19, "RPBE": 0.58}, "agreement": "The slab's 3 methods with dispersion agree on the sign, and span 0.13 eV, or 41% of r²SCAN+rVV10's value. RPBE, without dispersion, has the opposite sign to r²SCAN+rVV10."}, "held_by": "3 hydrogen bonds between its H and the face's S", "shortest_distances_Å": {"its H to the face's S": 2.47}, "states": {"the surface alone": {"bonded_neighbours_Å": {"S291": "C290 1.84, Ru84 2.28, Ru80 2.35, Ru79 2.36", "S317": "C316 1.85, Ru78 2.31, Ru82 2.33, Ru77 2.38"}, "bader_charges_e": {"S291": -0.39, "S317": -0.4}, "work_function_eV": 2.7, "dipole_e_Å": 2.11}, "the free molecule": {"bonded_neighbours_Å": {"O335": "H336 0.96, H337 0.96", "H336": "O335 0.96", "H337": "O335 0.96"}, "bader_charges_e": {"O335": -1.13, "H336": 0.57, "H337": 0.57}, "homo_lumo_gap_eV": {"r²SCAN+rVV10": 7.22}}, "the bound molecule": {"bonded_neighbours_Å": {"S291": "C290 1.85, Ru84 2.28, Ru80 2.35, Ru79 2.43", "S317": "C316 1.85, Ru82 2.30, Ru77 2.34, Ru78 2.34", "O335": "H337 0.97, H336 0.97", "H336": "O335 0.97", "H337": "O335 0.97"}, "bader_charges_e": {"S291": -0.41, "S317": -0.42, "O335": -1.19, "H336": 0.56, "H337": 0.57, "sum over the atoms from the gas": -0.06}, "work_function_eV": 2.9, "dipole_e_Å": 1.93}}, "vibrations": {"method": "r²SCAN+rVV10, harmonic, with imaginary wavenumbers written as negative", "moving_atoms": "H2O", "zero_point_energy_less_the_reactants_eV": 0.07, "wavenumbers_per_cm": [3658, 3621, 1639, 481, 318, 259, 187, 163, 148]}, "positions_Å": "Ru77 9.46 0.77 12.32; Ru78 6.75 0.80 12.32; Ru79 4.07 0.77 12.31; Ru80 1.39 0.80 12.32; Ru82 8.12 3.12 12.30; Ru84 2.70 3.15 12.30; C290 1.92 1.87 15.76; S291 2.67 1.70 14.07; C316 7.99 2.24 15.77; S317 8.12 1.61 14.04; O335 5.47 0.59 15.71; H336 6.12 0.33 15.04; H337 4.74 0.89 15.15"}, "reactions": [{"sort": "the group's replacement by the co-reactant", "equation": "C₈H₁₇S* + H₂O → OctSH + OH*", "reacting_bonds": {"where_the_path's_search_began": "at a Ru atom bonded to nine Ru and one S, for the second molecule that was tried", "bonds_to_form": ["H336–S161"], "bonds_to_break": ["O335–H336"], "pairs_that_the_search_drew_together": ["O335–Ru99"], "bonds_free_to_break_or_stay": ["S161–Ru94", "S161–Ru98", "S161–Ru99"]}, "outcome": "One saddle was found on the path. The product has a lower form, which a learned potential found and DFT relaxed, and the way to it wasn't calculated.", "values": [{"quantity": "barrier, from the bound molecule to the highest saddle", "eV": {"r²SCAN+rVV10": 1.96, "optB88-vdW": 1.79, "rev-vdW-DF2": 1.84, "RPBE": 1.86}, "agreement": "The slab's 3 methods with dispersion span 0.17 eV, or 9% of r²SCAN+rVV10's value."}, {"quantity": "energy of the highest saddle, from the reactants apart", "eV": {"r²SCAN+rVV10": 1.64, "optB88-vdW": 1.54, "rev-vdW-DF2": 1.65, "RPBE": 2.45}, "agreement": "The slab's 3 methods with dispersion agree on the sign, and span 0.11 eV, or 7% of r²SCAN+rVV10's value. RPBE, without dispersion, has the same sign as r²SCAN+rVV10."}, {"quantity": "reaction energy with all the products on the surface, from the reactants apart", "eV": {"r²SCAN+rVV10": 1.61, "optB88-vdW": 1.52, "rev-vdW-DF2": 1.64, "RPBE": 2.45}, "agreement": "The slab's 3 methods with dispersion agree on the sign, and span 0.12 eV, or 7% of r²SCAN+rVV10's value. RPBE, without dispersion, has the same sign as r²SCAN+rVV10."}, {"quantity": "reaction energy with the by-product in the gas, from the reactants apart", "eV": {"r²SCAN+rVV10": 2.78, "optB88-vdW": 2.93, "rev-vdW-DF2": 2.59, "RPBE": -0.17}, "agreement": "The slab's 3 methods with dispersion agree on the sign, and span 0.34 eV, or 12% of r²SCAN+rVV10's value. RPBE, without dispersion, has the opposite sign to r²SCAN+rVV10."}, {"quantity": "the same, with the product in its settled form", "eV": {"r²SCAN+rVV10": 2.42, "optB88-vdW": 2.61, "rev-vdW-DF2": 2.25, "RPBE": -0.42}, "agreement": "The slab's 3 methods with dispersion agree on the sign, and span 0.36 eV, or 15% of r²SCAN+rVV10's value. RPBE, without dispersion, has the opposite sign to r²SCAN+rVV10."}, {"quantity": "desorption energy of the by-product, which includes the surface's relaxation afterwards, with no barrier searched for", "eV": {"r²SCAN+rVV10": 1.17, "optB88-vdW": 1.41, "rev-vdW-DF2": 0.96, "RPBE": -2.62}, "agreement": "The slab's 3 methods with dispersion agree on the sign, and span 0.45 eV, or 38% of r²SCAN+rVV10's value. RPBE, without dispersion, has the opposite sign to r²SCAN+rVV10."}], "states": [{"state": "the path's start", "is": "a minimum", "energy_eV": -0.32, "lengths_Å": {"H336–S161": 2.69, "O335–H336": 0.97, "O335–Ru99": 4.02, "S161–Ru94": 2.33, "S161–Ru98": 2.58, "S161–Ru99": 2.28}, "bonded_neighbours_Å": {"Ru94": "S161 2.33, S213 2.35, 9 Ru at 2.68 to 2.85", "Ru98": "9 Ru at 2.56 to 2.72, S161 2.58", "Ru99": "S161 2.28, 9 Ru at 2.57 to 2.75", "S161": "C160 1.86, Ru99 2.28, Ru94 2.33, Ru98 2.58", "O335": "H337 0.97, H336 0.97", "H336": "O335 0.97"}, "bader_charges_e": {"Ru94": 0.18, "Ru98": 0.08, "Ru99": 0.08, "S161": -0.36, "O335": -1.19, "H336": 0.56, "sum over the atoms from the gas": -0.06}, "work_function_eV": 2.9, "dipole_e_Å": 1.93}, {"state": "the saddle", "is": "a saddle", "energy_eV": 1.64, "lengths_Å": {"H336–S161": 1.4, "O335–H336": 1.66, "O335–Ru99": 2.23, "S161–Ru94": 2.38, "S161–Ru98": 2.8, "S161–Ru99": 2.94}, "angles_deg": {"O335–H336–S161": 151, "Ru94–S161–H336": 113, "Ru98–S161–H336": 80, "Ru99–S161–H336": 53}, "imaginary_wavenumber_per_cm": 107, "bonded_neighbours_Å": {"Ru94": "S161 2.38, S213 2.38, 9 Ru at 2.68 to 2.89", "Ru98": "9 Ru at 2.55 to 2.76, S161 2.80", "Ru99": "O335 2.23, 9 Ru at 2.52 to 2.76", "S161": "H336 1.40, C160 1.85, Ru94 2.38, Ru98 2.80", "O335": "H337 0.97, Ru99 2.23, Ru79 2.25", "H336": "S161 1.40"}, "bader_charges_e": {"Ru94": 0.14, "Ru98": 0.03, "Ru99": 0.18, "S161": -0.18, "O335": -1.13, "H336": 0.19}, "work_function_eV": 2.72, "dipole_e_Å": 2.08, "other_bonds_since_the_reactants": "Ru79–O335 formed"}, {"state": "the path's end", "is": "a minimum", "energy_eV": 1.61, "lengths_Å": {"H336–S161": 1.37, "O335–H336": 2.29, "O335–Ru99": 2.17, "S161–Ru94": 2.33, "S161–Ru98": 2.86, "S161–Ru99": 3.08}, "bonded_neighbours_Å": {"Ru94": "S161 2.33, S213 2.39, 9 Ru at 2.69 to 2.88", "Ru98": "9 Ru at 2.54 to 2.75, S161 2.86", "Ru99": "O335 2.17, 9 Ru at 2.53 to 2.75", "S161": "H336 1.37, C160 1.84, Ru94 2.33, Ru98 2.86", "O335": "H337 0.97, Ru99 2.17, Ru79 2.20", "H336": "S161 1.37"}, "bader_charges_e": {"Ru94": 0.13, "Ru98": 0.01, "Ru99": 0.2, "S161": -0.04, "O335": -1.12, "H336": 0.04}, "work_function_eV": 2.71, "dipole_e_Å": 2.09, "other_bonds_since_the_reactants": "Ru79–O335 formed"}, {"state": "the surface after the step", "is": "a minimum", "lengths_Å": {"O335–Ru99": 2.1}, "bonded_neighbours_Å": {"Ru94": "S213 2.33, 9 Ru at 2.59 to 2.75", "Ru98": "9 Ru at 2.54 to 2.72", "Ru99": "O335 2.10, 9 Ru at 2.58 to 2.77", "O335": "H337 0.97, Ru99 2.10, Ru79 2.16"}, "bader_charges_e": {"Ru94": 0.06, "Ru98": 0.02, "Ru99": 0.2, "O335": -1.08}, "work_function_eV": 2.81, "dipole_e_Å": 2.02, "other_bonds_since_the_reactants": "Ru79–O335 formed"}, {"state": "the leaving gas", "is": "a molecule of C₈H₁₈S", "lengths_Å": {"H336–S161": 1.34}, "bonded_neighbours_Å": {"S161": "H336 1.34, C160 1.82", "H336": "S161 1.34"}, "bader_charges_e": {"S161": 0.0, "H336": -0.06}, "homo_lumo_gap_eV": {"r²SCAN+rVV10": 5.34}}, {"state": "the settled product", "bonded_neighbours_Å": {"Ru94": "S213 2.37, 9 Ru at 2.57 to 2.72", "Ru98": "O335 2.18, 9 Ru at 2.56 to 2.77", "Ru99": "O335 2.16, 9 Ru at 2.57 to 2.78", "O335": "H337 0.97, Ru99 2.16, Ru98 2.18"}, "bader_charges_e": {"Ru94": 0.08, "Ru98": 0.21, "Ru99": 0.18, "O335": -1.1}, "work_function_eV": 2.84, "dipole_e_Å": 1.99}], "vibrations_at_its_top": {"method": "r²SCAN+rVV10, harmonic, with imaginary wavenumbers written as negative", "moving_atoms": "C8H19OS", "zero_point_energy_less_the_reactants_eV": -0.01, "wavenumbers_per_cm": [3650, 3166, 3086, 3077, 3056, 3045, 3036, 3026, 3014, 3008, 3005, 2998, 2997, 2989, 2986, 2980, 2976, 2970, 1991, 1497, 1491, 1489, 1483, 1473, 1467, 1462, 1461, 1444, 1398, 1387, 1384, 1370, 1339, 1334, 1328, 1319, 1313, 1289, 1275, 1240, 1228, 1197, 1187, 1138, 1084, 1080, 1076, 1072, 1045, 1025, 1021, 999, 968, 912, 899, 851, 794, 779, 741, 733, 719, 670, 617, 582, 493, 452, 381, 325, 307, 268, 259, 251, 212, 196, 176, 168, 156, 143, 140, 126, 114, 92, 81, 71, 59, 54, -102]}, "positions_Å": {"the surface after the step": "Ru79 -2.60 12.38 12.57; Ru94 0.01 7.83 12.35; Ru98 1.33 10.10 12.27; Ru99 -1.33 10.15 12.34; O335 -1.82 11.11 14.14; H337 -2.59 10.64 14.51"}}], "notes_on_the_results": {"doubts": ["The layer is crowded, in that its weakest molecule gains 1.1 eV less than a lone one in r²SCAN+rVV10. Any one molecule's loss can relieve that, so a fast loss may only thin the layer."]}, "run_times": ["r²SCAN+rVV10 relaxation, with the learned potential PET-MAD choosing the steps, 6 runs (310 to 337 atoms): 194 to 1,375 s each on 32 vCPUs (AMD EPYC, Intel Xeon).", "r²SCAN+rVV10 single point, with a search for lower electronic states, 9 runs (310 to 337 atoms): 1,412 to 4,245 s each on 32 vCPUs (AMD EPYC, Intel Xeon).", "r²SCAN+rVV10 relaxation of a molecule in the DFT code, with the learned potential PET-MAD choosing the steps, 2 runs (3 to 27 atoms): 14 to 38 s each on 8 vCPUs (AMD EPYC).", "r²SCAN+rVV10 single point of a molecule in the DFT code, with a search for lower electronic states, 2 runs (3 to 27 atoms): 15 to 48 s each on 8 vCPUs (AMD EPYC).", "search for the step's paths with the learned potential PET-MAD and D3(BJ) (337 atoms): 9,588 s on 32 vCPUs (Intel Xeon).", "r²SCAN+rVV10 search for saddles and their ends in the DFT code, with the learned potential PET-MAD choosing the steps (337 atoms): 1,914 s on 32 vCPUs (AMD EPYC).", "anneals by molecular dynamics, and relaxations with a learned potential, and not DFT (310 atoms): 93 s on one shared H100.", "rev-vdW-DF2 single point, with a search for lower electronic states, 2 runs (310 to 334 atoms): 762 to 2,038 s each on 32 vCPUs (AMD EPYC, Intel Xeon).", "optB88-vdW single point, with a search for lower electronic states, 2 runs (310 to 334 atoms): 591 to 699 s each on 32 vCPUs (AMD EPYC).", "RPBE single point, with a search for lower electronic states, 2 runs (310 to 334 atoms): 852 to 2,168 s each on 32 vCPUs (AMD EPYC, Intel Xeon).", "rev-vdW-DF2 single point of a molecule in the DFT code, with a search for lower electronic states, 2 runs (3 to 27 atoms): 9 to 43 s each on 8 vCPUs (AMD EPYC, Intel Xeon).", "optB88-vdW single point of a molecule in the DFT code, with a search for lower electronic states, 2 runs (3 to 27 atoms): 16 to 43 s each on 8 vCPUs (AMD EPYC, Intel Xeon).", "RPBE single point of a molecule in the DFT code, with a search for lower electronic states, 2 runs (3 to 27 atoms): 6 to 24 s each on 8 vCPUs (AMD EPYC, Intel Xeon).", "rev-vdW-DF2 single points on 4 structures in the DFT code, with a search for lower electronic states (337 atoms): 2,875 s on 32 vCPUs (AMD EPYC).", "optB88-vdW single points on 4 structures in the DFT code, with a search for lower electronic states (337 atoms): 3,835 s on 32 vCPUs (Intel Xeon).", "RPBE single points on 4 structures in the DFT code, with a search for lower electronic states (337 atoms): 3,006 s on 32 vCPUs (AMD EPYC).", "r²SCAN+rVV10 force constants by finite differences in the DFT code, 10 runs (310 to 337 atoms): 1,017 to 10,222 s each on 32 vCPUs (AMD EPYC, Intel Xeon).", "r²SCAN+rVV10 force constants by finite differences in the DFT code, 2 runs (3 to 27 atoms): 57 to 2,353 s each on 8 vCPUs (AMD EPYC, Intel Xeon)."]}